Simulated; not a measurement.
{"formula": "Li4Al3Ge3O12I", "space_group": "P-43n", "property": "band gap under pressure", "method": {"name": "r²SCAN, from cells of slightly less and more volume with the shape and atoms relaxed, at 0 K", "program": "dft", "known_error": "In our tests of r²SCAN on nine mostly stiff crystals without moments, the gap's dE/d ln V was on average 1.0 eV from the measured one and its dE/dP 7 meV per GPa, though a soft crystal's error per GPa can be many times that."}, "notes": ["The slopes leave out spin–orbit coupling, which can change them.", "The remaining notes are on the crystal's structure and ground state.", "The gap in r²SCAN is typically 20 to 30% too narrow, by our tests.", "With spin–orbit coupling a gap in r²SCAN is usually too narrow, so it needn't be nearer the real one than the gap without."], "caution": "The crystal's structure or ground state is in some doubt; see the notes after the results.", "values": {"gap_slope_with_pressure_meV_per_GPa": 60.3, "gap_slope_with_log_volume_eV": -3.45, "least_direct_gap_slope_with_log_volume_eV": -3.55, "hydrostatic_bulk_modulus_GPa": 57.3}, "structure": {"cell": {"a": 8.725}, "sites": [["Li", "8e", 0.1897, 0.1897, 0.1897], ["Al", "6c", 0.25, 0.5, 0], ["Ge", "6d", 0.25, 0, 0.5], ["O", "24i", 0.0926, 0.3602, 0.6404], ["I", "2a", 0, 0, 0]], "relaxed_in": "r²SCAN", "starting_structure": "a calculated one from the Materials Project"}, "ground_state": {"method": "r²SCAN", "program": "dft", "energy_above_hull_meV_per_atom": 0, "band_gap_eV": 3.91, "band_gap_with_spin_orbit_eV": 3.67, "magnetic_order": "none"}, "notes_on_the_results": {"notes": ["With 2% less and more volume (steps of 0.02 in ln V), and the shape and atoms relaxed, the pressure changes by +1.21 and −1.08 GPa, which is a bulk modulus of 57.3 GPa.", "The r²SCAN gap changes by +68 meV when squeezed and by −70 meV when stretched, so dE/d ln V is −3.45 eV and dE/dP is 60.3 meV per GPa.", "The least direct gap changes by +70 meV when squeezed and by −72 meV when stretched, so its dE/d ln V is −3.55 eV and its dE/dP is 62.0 meV per GPa.", "The remaining notes are on the crystal's structure and ground state.", "The competing phase LiI in space group P6_3mc has its ions in tetrahedra, and isn't the usual form, which is rock salt.", "The ground state's band edges weren't searched for again with spin–orbit coupling, so its gap with that may be too wide."]}, "run_times": {"this_property": ["r²SCAN relaxation in a fixed cell, 3 runs (46 atoms, 54 k-points): from 17 s (1 step) to 37 s (4 steps) on 16 vCPUs (AMD EPYC), summing to 89 s.", "r²SCAN single point with band energies, 3 runs (46 atoms, 3×3×3 k-mesh, bands at 7 k-points): 11 to 12 s each on 16 vCPUs (AMD EPYC), summing to 35 s.", "Together these used 33 vCPU-minutes."]}}